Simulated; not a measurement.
{"formula": "Ti2CTe", "space_group": "P6_3/mmc", "property": "orbital make-up of the electronic states", "method": {"name": "r²SCAN, with Löwdin's projections of the states", "program": "our DFT code", "known_error": "In our tests on 61 crystals, our DFT code and VASP agreed within 0.05 eV on a centre and 1 point on a share nine times in ten, but another choice of orbitals often changes a share by 10 to 60% of itself, and typically moves a centre by 0.1 eV, or by 0.3 for an early metal's d and 0.7 for a metal's p."}, "notes": ["Our DFT code projects the states on free atoms' orbitals, made orthogonal by Löwdin's method, and our own script averages over energy, so counts and shares are approximate.", "A shell's centre is the mean energy of the middle 80% of its filled states, over all its element's atoms, and its marks are the means around their 10% and 90% points. Its count includes its share of the bonds, so a formally empty shell has one too.", "Energies are from the Fermi level, and states are counted down to −17 eV. A shell may have gaps between its marks, so its centre is a mean and needn't be a level. Weight in a distant band can pull a mark far out, and the centre too.", "Densities of states are of both spins, and are converged to about 5%, except beside narrow peaks and in dips. Those at the Fermi level are averaged over about 0.1 eV, so beside a steep edge they take in its tail.", "The rest of the states lies in shells that aren't named, such as most elements' outer s, or in no orbital, as between the atoms. Most metals' empty p shells aren't projected on, so their neighbours' counts and shares take in part of that weight.", "These states are calculated without spin–orbit coupling, which would split Te 5p."], "structure": {"cell": {"a": 3.354, "c": 12.402}, "sites": [["Ti", "4f", "1/3", "2/3", 0.5842], ["C", "2a", 0, 0, 0], ["Te", "2c", "1/3", "2/3", 0.25]], "relaxed_in": "r²SCAN", "starting_structure": "a calculated one from the Alexandria database"}, "values": {"filled_shells": {"Ti 3d": {"electrons_per_atom": 2.9, "centre_eV": -2.6, "lower_mark_eV": null, "upper_mark_eV": -0.5}, "C 2p": {"electrons_per_atom": 3.4, "centre_eV": -3.43, "lower_mark_eV": -5.0, "upper_mark_eV": -2.5}, "Te 5s": {"electrons_per_atom": 1.7, "centre_eV": -12.57, "lower_mark_eV": -14.1, "upper_mark_eV": -9.0}, "Te 5p": {"electrons_per_atom": 4.4, "centre_eV": -4.32, "lower_mark_eV": null, "upper_mark_eV": -1.4}}, "states_at_the_fermi_level_per_eV_per_atom": 0.32, "mean_states_per_eV_per_atom_in_ranges_from_the_fermi_level": {"−1.5 to 0 eV": 0.45, "−0.3 to 0 eV": 0.32, "0 to 0.3 eV": 0.36, "0 to 1.5 eV": 0.65}, "shares_at_the_fermi_level_percent": {"Ti 3d": 89, "Te 5p": 6, "C 2p": 3, "Te 5s": 1, "the rest": 3}, "states_at_the_fermi_level_per_eV_per_atom_of_its_element": {"Ti 3d": 0.56, "C 2p": 0.034, "Te 5s": 0.007, "Te 5p": 0.072}}, "ground_state": {"method": "r²SCAN", "program": "our DFT code", "energy_above_hull_meV_per_atom": 88, "magnetic_order": "none"}, "notes_on_the_results": {"notes": ["Part of Ti 3d lies far down, among the s bands, which pull its lower mark down to −7.0 eV, so that isn't given as a value.", "Part of Te 5p lies far down, among the s bands, which pull its lower mark down to −6.8 eV, so that isn't given as a value.", "Within 1.5 eV of the Fermi level the density of states, per eV and atom and averaged over about 0.1 eV, is highest (1.46) at the upper end of that range. Within 1.5 eV of the Fermi level it is lowest (0.22) at the lower end of that range."]}, "run_times": {"this_property": ["Our DFT code, r²SCAN single point with density of states (8 atoms, 432 k-points, 3,174-point k-mesh for the density of states): 42 s on 4 vCPUs (Intel Xeon)."]}}